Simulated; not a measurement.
{"formula": "CaIn2O4", "space_group": "Pnma", "property": "phonon spectrum", "method": {"name": "harmonic phonons by finite displacements in r²SCAN", "program": "The DFT code for the forces and phonopy 4.13 for the interpolation, with our own scripts for the force constants and sums", "known_error": "In our tests of r²SCAN on insulators without moments, the highest optical frequency at Γ, without any longitudinal shift, was typically 1.3% from the measured one (91 crystals) and the entropy at 298 K 1.2% (62), with nine in ten within about 6 and 4%, but one soft polar mode was 30% too low."}, "notes": ["The force constants are from frozen waves at 12 distinct wavevectors, on a superlattice that is at least 12 Å across.", "The LO–TO splitting is from Born charges and ε∞ found by perturbation theory with r²SCAN.", "The optical frequencies at Γ are without the shift of the longitudinal modes.", "The sums over the modes are given whether or not the crystal survives to each temperature, and leave out anharmonicity and thermal expansion.", "An instability between the calculated wavevectors could be missed, as could a weak one to a uniform strain.", "The Debye temperature is that of a Debye spectrum with the same mean frequency, and can lie far from the usual one, which rests on the sound waves.", "The dispersion's lines are in the reciprocal axes of the conventional cell, and run from Γ up to the wave that doubles the primitive cell. A point with * is interpolated, which is least sure for the lowest branches, and can make a real mode imaginary. At ζ = 0 the longitudinal modes have their shift for that direction.", "Wavevectors q are in the reciprocal axes of the conventional cell.", "The remaining notes are on the crystal's structure and ground state.", "The gap in r²SCAN is typically 20 to 30% too narrow, by our tests."], "values": {"has_imaginary_modes": false, "highest_frequency_cm-1": 660, "optical_frequencies_at_gamma_cm-1": [63, 71, 76, 84, 88, 91, 93, 102, 116, 118, 118, 119, 129, 129, 130, 132, 136, 137, 139, 152, 157, 157, 166, 171, 176, 196, 198, 210, 234, 237, 241, 248, 250, 254, 254, 255, 274, 276, 282, 297, 300, 313, 321, 321, 322, 327, 329, 330, 330, 331, 334, 338, 357, 361, 362, 368, 385, 396, 418, 418, 419, 450, 457, 458, 459, 460, 463, 466, 487, 488, 497, 504, 533, 535, 552, 562, 566, 621, 624, 640, 656], "highest_longitudinal_frequency_at_gamma_cm-1": 660, "frequencies_at_zone_boundary_cm-1": {"q = (0, 0, 1/2)": [46, 46, 47, 47, 84, 84, 89, 89, 97, 97, 102, 102, 113, 113, 118, 118, 123, 123, 130, 130, 138, 138, 139, 139, 174, 174, 178, 178, 206, 206, 212, 212, 246, 246, 250, 250, 257, 257, 270, 270, 275, 275, 298, 298, 321, 321, 321, 321, 329, 329, 330, 330, 337, 337, 362, 362, 366, 366, 387, 387, 405, 405, 422, 422, 455, 455, 459, 459, 464, 464, 487, 487, 500, 500, 534, 534, 551, 551, 567, 567, 632, 632, 658, 658], "q = (1/2, 0, 0)": [49, 49, 52, 52, 81, 81, 83, 83, 98, 98, 102, 102, 114, 114, 116, 116, 132, 132, 138, 138, 139, 139, 159, 159, 176, 176, 185, 185, 185, 185, 219, 219, 237, 237, 249, 249, 258, 258, 269, 269, 278, 278, 294, 294, 321, 321, 325, 325, 330, 330, 330, 330, 336, 336, 357, 357, 362, 362, 393, 393, 418, 418, 426, 426, 459, 459, 459, 459, 464, 464, 475, 475, 503, 503, 532, 532, 558, 558, 571, 571, 624, 624, 648, 648], "q = (1/2, 0, 1/2)": [63, 63, 67, 67, 68, 68, 77, 77, 106, 106, 111, 111, 115, 115, 116, 116, 128, 128, 134, 134, 136, 136, 150, 150, 172, 172, 187, 187, 189, 189, 197, 197, 248, 248, 254, 254, 259, 259, 268, 268, 278, 278, 294, 294, 321, 321, 325, 325, 325, 325, 327, 327, 341, 341, 360, 360, 364, 364, 391, 391, 412, 412, 425, 425, 460, 460, 463, 463, 464, 464, 474, 474, 503, 503, 532, 532, 555, 555, 567, 567, 641, 641, 641, 641], "q = (0, 1/2, 0)": [109, 109, 110, 110, 120, 120, 124, 124, 138, 138, 143, 143, 149, 149, 153, 153, 160, 160, 172, 172, 184, 184, 194, 194, 209, 209, 215, 215, 224, 224, 232, 232, 252, 252, 254, 254, 272, 272, 278, 278, 305, 305, 309, 309, 332, 332, 335, 335, 349, 349, 355, 355, 391, 391, 394, 394, 402, 402, 409, 409, 428, 428, 445, 445, 451, 451, 464, 464, 481, 481, 484, 484, 493, 493, 511, 511, 558, 558, 569, 569, 588, 588, 593, 593], "q = (0, 1/2, 1/2)": [110, 110, 111, 111, 117, 117, 120, 120, 144, 144, 146, 146, 149, 149, 152, 152, 156, 156, 171, 171, 185, 185, 192, 192, 210, 210, 217, 217, 221, 221, 232, 232, 252, 252, 259, 259, 274, 274, 274, 274, 306, 306, 309, 309, 330, 330, 331, 331, 357, 357, 364, 364, 388, 388, 388, 388, 397, 397, 409, 409, 428, 428, 434, 434, 463, 463, 475, 475, 476, 476, 485, 485, 494, 494, 506, 506, 559, 559, 569, 569, 588, 588, 593, 593], "q = (1/2, 1/2, 0)": [112, 112, 112, 112, 124, 124, 124, 124, 139, 139, 139, 139, 152, 152, 152, 152, 160, 160, 160, 160, 193, 193, 193, 193, 211, 211, 211, 211, 229, 229, 229, 229, 252, 252, 252, 252, 277, 277, 277, 277, 313, 313, 313, 313, 322, 322, 322, 322, 352, 352, 352, 352, 386, 386, 386, 386, 417, 417, 417, 417, 446, 446, 446, 446, 452, 452, 452, 452, 477, 477, 477, 477, 503, 503, 503, 503, 564, 564, 564, 564, 591, 591, 591, 591], "q = (1/2, 1/2, 1/2)": [114, 114, 114, 114, 119, 119, 119, 119, 144, 144, 144, 144, 151, 151, 151, 151, 160, 160, 160, 160, 189, 189, 189, 189, 212, 212, 212, 212, 230, 230, 230, 230, 253, 253, 253, 253, 276, 276, 276, 276, 314, 314, 314, 314, 321, 321, 321, 321, 359, 359, 359, 359, 381, 381, 381, 381, 411, 411, 411, 411, 445, 445, 445, 445, 457, 457, 457, 457, 481, 481, 481, 481, 499, 499, 499, 499, 565, 565, 565, 565, 591, 591, 591, 591]}, "dispersion_cm-1": {"(ζ, 0, 0)": {"ζ = 0": [0, 0, 0, 71, 76, 79, 84, 88, 91, 93, 102, 116, 118, 118, 123, 129, 129, 130, 132, 136, 137, 139, 152, 157, 166, 171, 175, 196, 198, 205, 210, 234, 237, 241, 248, 253, 254, 255, 255, 274, 276, 282, 297, 300, 320, 321, 321, 322, 327, 329, 330, 331, 334, 338, 357, 361, 362, 368, 385, 396, 404, 418, 419, 428, 450, 457, 458, 460, 463, 466, 487, 488, 495, 504, 533, 535, 552, 562, 565, 574, 624, 625, 640, 656], "ζ = 1/4*": [26, 28, 49, 67, 71, 79, 81, 86, 87, 97, 104, 115, 116, 117, 117, 125, 130, 135, 135, 136, 139, 142, 149, 158, 172, 173, 178, 187, 192, 202, 212, 229, 234, 244, 247, 251, 252, 258, 262, 275, 277, 277, 295, 298, 321, 321, 323, 324, 328, 329, 329, 331, 336, 337, 357, 358, 361, 366, 391, 394, 411, 413, 426, 427, 455, 457, 458, 460, 463, 465, 480, 482, 499, 504, 533, 534, 554, 561, 567, 573, 624, 624, 642, 654], "ζ = 1/2": [49, 49, 52, 52, 81, 81, 83, 83, 98, 98, 102, 102, 114, 114, 116, 116, 132, 132, 138, 138, 139, 139, 159, 159, 176, 176, 185, 185, 185, 185, 219, 219, 237, 237, 249, 249, 258, 258, 269, 269, 278, 278, 294, 294, 321, 321, 325, 325, 330, 330, 330, 330, 336, 336, 357, 357, 362, 362, 393, 393, 418, 418, 426, 426, 459, 459, 459, 459, 464, 464, 475, 475, 503, 503, 532, 532, 558, 558, 571, 571, 624, 624, 648, 648]}, "(0, ζ, 0)": {"ζ = 0": [0, 0, 0, 63, 71, 76, 84, 88, 91, 93, 102, 116, 118, 118, 119, 129, 129, 130, 132, 136, 137, 141, 152, 157, 157, 166, 171, 176, 196, 198, 210, 234, 237, 241, 248, 250, 254, 254, 255, 275, 276, 282, 297, 313, 320, 321, 321, 322, 327, 329, 330, 331, 334, 338, 357, 361, 362, 368, 385, 396, 417, 418, 419, 436, 450, 457, 458, 459, 463, 466, 487, 488, 497, 504, 533, 535, 552, 562, 565, 584, 621, 625, 640, 656], "ζ = 1/4": [72, 82, 96, 101, 102, 110, 113, 118, 120, 123, 132, 141, 142, 143, 152, 153, 156, 158, 162, 169, 174, 175, 183, 187, 188, 197, 202, 212, 213, 214, 221, 222, 226, 231, 234, 238, 241, 242, 244, 250, 295, 305, 308, 313, 319, 321, 333, 333, 353, 362, 362, 364, 366, 372, 375, 385, 389, 391, 396, 399, 420, 424, 439, 441, 445, 458, 462, 465, 469, 474, 477, 489, 494, 495, 521, 523, 556, 561, 565, 573, 605, 607, 616, 622], "ζ = 1/2": [109, 109, 110, 110, 120, 120, 124, 124, 138, 138, 143, 143, 149, 149, 153, 153, 160, 160, 172, 172, 184, 184, 194, 194, 209, 209, 215, 215, 224, 224, 232, 232, 252, 252, 254, 254, 272, 272, 278, 278, 305, 305, 309, 309, 332, 332, 335, 335, 349, 349, 355, 355, 391, 391, 394, 394, 402, 402, 409, 409, 428, 428, 445, 445, 451, 451, 464, 464, 481, 481, 484, 484, 493, 493, 511, 511, 558, 558, 569, 569, 588, 588, 593, 593]}, "(0, 0, ζ)": {"ζ = 0": [0, 0, 0, 63, 71, 76, 84, 89, 91, 93, 102, 116, 118, 118, 119, 129, 130, 130, 132, 136, 137, 139, 152, 157, 161, 166, 171, 176, 196, 198, 217, 234, 241, 248, 250, 250, 254, 254, 256, 274, 276, 282, 297, 300, 313, 321, 321, 327, 329, 330, 330, 331, 334, 338, 357, 361, 362, 368, 385, 396, 398, 417, 419, 420, 450, 457, 459, 460, 463, 466, 487, 488, 497, 502, 533, 535, 544, 562, 565, 566, 621, 640, 656, 660], "ζ = 1/4*": [24, 24, 48, 65, 65, 72, 80, 90, 98, 98, 103, 117, 117, 117, 118, 119, 129, 130, 131, 132, 137, 139, 139, 151, 166, 167, 170, 185, 195, 206, 213, 227, 242, 246, 248, 253, 254, 258, 261, 274, 276, 278, 297, 300, 315, 321, 321, 327, 327, 330, 331, 332, 332, 339, 358, 363, 364, 366, 385, 393, 401, 411, 421, 422, 452, 458, 458, 460, 463, 465, 487, 487, 498, 502, 533, 535, 546, 558, 567, 567, 625, 638, 657, 659], "ζ = 1/2": [46, 46, 47, 47, 84, 84, 89, 89, 97, 97, 102, 102, 113, 113, 118, 118, 123, 123, 130, 130, 138, 138, 139, 139, 174, 174, 178, 178, 206, 206, 212, 212, 246, 246, 250, 250, 257, 257, 270, 270, 275, 275, 298, 298, 321, 321, 321, 321, 329, 329, 330, 330, 337, 337, 362, 362, 366, 366, 387, 387, 405, 405, 422, 422, 455, 455, 459, 459, 464, 464, 487, 487, 500, 500, 534, 534, 551, 551, 567, 567, 632, 632, 658, 658]}}, "density_of_states": {"bin_width_cm-1": 40, "percent_of_modes": [0, 2, 9, 12, 10, 8, 8, 6, 8, 8, 5, 9, 6, 3, 4, 3, 0]}, "mean_frequency_cm-1": 309, "mean_frequency_by_element_cm-1": {"Ca": 206, "In": 178, "O": 401}, "debye_temperature_of_the_mean_frequency_K": 593, "widest_gap_cm-1": 9, "branch_groups": [{"branches": 76, "range_cm-1": [0, 535], "kinetic_energy_percent": {"O": 53, "In": 31, "Ca": 16}}, {"branches": 8, "range_cm-1": [544, 660], "kinetic_energy_percent": {"O": 95}}], "zero_point_energy_meV_per_atom": 57.5, "vibrational_free_energy_meV_per_atom": {"50 K": 57, "100 K": 56, "200 K": 46, "298 K": 28, "600 K": -65, "1000 K": -245}, "vibrational_entropy_J_per_K_mol_atoms": {"50 K": 1.2, "100 K": 5.0, "200 K": 13.8, "298 K": 21.3, "600 K": 36.8, "1000 K": 49.1}, "isochoric_heat_capacity_J_per_K_mol_atoms": {"50 K": 3.0, "100 K": 8.8, "200 K": 16.6, "298 K": 20.3, "600 K": 23.6, "1000 K": 24.4}, "isochoric_specific_heat_at_298_K_J_per_g_K": 0.426, "mean_on_site_force_constant_N_per_m": {"Ca": 113, "In": 273, "O": 167}, "rms_displacement_along_one_axis_at_298_K_Å": {"Ca": 0.083, "In": 0.063, "O": 0.081}, "rms_displacement_along_one_axis_at_0_K_Å": {"Ca": 0.048, "In": 0.032, "O": 0.056}, "rms_displacement_by_axis_at_298_K_Å": {"Ca": {"a": 0.089, "b": 0.076, "c": 0.082}, "In": {"a": 0.067, "b": 0.06, "c": 0.062}, "O": {"a": 0.089, "b": 0.074, "c": 0.078}}}, "structure": {"cell": {"a": 9.659, "b": 3.22, "c": 11.322}, "sites": [["Ca", "4c", 0.2446, 0.25, 0.1522], ["In", "4c", 0.0692, 0.25, 0.3867], ["In", "4c", 0.0837, 0.25, 0.8943], ["O", "4c", 0.0874, 0.25, 0.5747], ["O", "4c", 0.2935, 0.25, 0.8226], ["O", "4c", 0.3742, 0.25, 0.5267], ["O", "4c", 0.4738, 0.25, 0.2827]], "relaxed_in": "r²SCAN", "starting_structure": "a calculated one from the Open Quantum Materials Database"}, "ground_state": {"method": "r²SCAN", "program": "dft", "energy_above_hull_meV_per_atom": 0, "magnetic_order": "none"}, "notes_on_the_results": {"notes": ["The zone's boundary is listed only where a wave doubles the cell. The softest mode there has 71% of its kinetic energy on In, 18% on O and 11% on Ca, and moves the atoms mostly along a."]}, "run_times": {"this_property": ["r²SCAN single point (28 atoms, 64 k-points): 26 s on 4 vCPUs (AMD EPYC).", "r²SCAN single point, 158 runs: from 12 s (28 atoms, 64 k-points) to 2.8 min (112 atoms, 16 k-points) on 16 vCPUs, summing to 2.2 h.", "r²SCAN DFPT permittivity and Born charges with their ground state (28 atoms, 60 k-points, further k-points of its own for the field's response): 37 s on 16 vCPUs (Intel Xeon).", "phonopy, phonon spectrum and thermal properties from given force constants (28 atoms): 6 s on 4 vCPUs (AMD EPYC).", "phonopy, phonon density of states from given force constants (28 atoms): 3 s on 4 vCPUs (AMD EPYC).", "phonopy, phonon dispersion from given force constants (28 atoms): 2 s on 4 vCPUs (AMD EPYC).", "Together these used 35 vCPU-hours."]}}